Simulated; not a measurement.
{"formula": "Ca3LaRhO6", "space_group": "R-3c", "property": "Seebeck coefficient against doping and temperature", "of": {"carriers": "holes"}, "method": {"name": "Boltzmann equation at a constant relaxation time, on HSE06's bands with spin–orbit coupling, as our own script fitted them to its levels and r²SCAN's", "program": "The DFT code and BoltzTraP2 26.3.1", "known_error": "In our only tests with gaps over 1 eV in r²SCAN, on three oxides and TiCoSb, whose gaps reach 2.2 eV, it fell short of all 14 measured coefficients, typically by a third."}, "notes": ["BoltzTraP2 interpolated the bands from 136 k-points that symmetry leaves distinct, and misses further points near the edges by about 2 meV.", "Each mass is that of one parabolic band with as many holes and the same conductivity or Seebeck coefficient.", "The values without an axis are for grains of all orientations side by side.", "While one sign of carrier conducts, the coefficient depends on how the relaxation time changes with energy, and not on its length. The second set of values has scattering in proportion to the density of states, which in doped crystals missed measurements by more, nearly always falling short, and sometimes had the wrong sign.", "Doping only moves the Fermi level in the static crystal's bands, which is crude at 10²¹ per cm³. Phonon drag and polarons are left out, and whether the crystal can be so doped or so heated isn't calculated.", "The remaining notes are on the crystal's structure and ground state.", "In our tests on compounds of Rh, Ir, Pd, Pt or Au with oxygen or a halogen, the gap in r²SCAN was typically 30 to 50% narrower than HSE06's, which may itself be too wide."], "caution": "Some of these results are doubtful; see the notes after them.", "structure": {"cell": {"a": 9.388, "c": 11.453}, "sites": [["Ca", "18e", 0.3717, 0, 0.25], ["La", "6a", 0, 0, 0.25], ["Rh", "6b", 0, 0, 0], ["O", "36f", 0.0356, 0.1974, 0.3973]], "relaxed_in": "r²SCAN", "starting_structure": "a guess, made by putting other elements into a known structure and scaling its cell"}, "values": {"net_doping_per_cm3": [1e+18, 1e+19, 1e+20, 1e+21], "seebeck_coefficient_microvolt_per_K": {"300 K": [714, 516, 318, 127], "600 K": [772, 573, 375, 177], "900 K": [802, 604, 405, 206]}, "seebeck_coefficient_with_scattering_by_density_of_states_microvolt_per_K": {"300 K": [675, 477, 282, 109], "600 K": [752, 553, 356, 162], "900 K": [786, 587, 389, 191]}, "seebeck_coefficient_by_axis_microvolt_per_K": {"a": {"300 K": [706, 508, 310, 119], "600 K": [768, 570, 372, 176], "900 K": [804, 606, 407, 210]}, "c": {"300 K": [724, 526, 328, 135], "600 K": [776, 577, 379, 179], "900 K": [800, 602, 403, 202]}}, "conductivity_over_relaxation_time_1e18_per_ohm_m_s": {"300 K": [0.0087, 0.087, 0.86, 7.8], "600 K": [0.0068, 0.068, 0.67, 6.2], "900 K": [0.0055, 0.054, 0.54, 5.0]}, "conductivity_over_relaxation_time_by_axis_1e18_per_ohm_m_s": {"a": {"300 K": [0.0071, 0.071, 0.7, 6.0], "600 K": [0.0052, 0.052, 0.52, 4.7], "900 K": [0.0042, 0.042, 0.41, 3.8]}, "c": {"300 K": [0.012, 0.12, 1.2, 11], "600 K": [0.0099, 0.099, 0.98, 9.2], "900 K": [0.008, 0.08, 0.79, 7.4]}}, "fermi_level_below_the_valence_band_top_eV": {"300 K": [-0.16, -0.1, -0.04, 0.04], "600 K": [-0.36, -0.25, -0.13, 0.01], "900 K": [-0.59, -0.41, -0.23, -0.04]}, "conductivity_mass_in_electron_masses": {"300 K": [3.2, 3.2, 3.3, 3.6], "600 K": [4.2, 4.2, 4.2, 4.6], "900 K": [5.2, 5.2, 5.2, 5.6]}, "seebeck_mass_in_electron_masses": {"300 K": [5.5, 5.5, 5.5, 4.9], "600 K": [4.3, 4.3, 4.3, 3.9], "900 K": [3.6, 3.6, 3.6, 3.4]}, "highest_power_factor_over_relaxation_time_1e10_W_per_m_K2_s": {"300 K": 14, "600 K": 19, "900 K": 21}, "doping_at_that_power_factor_per_cm3": {"300 K": 6e+20, "600 K": 9e+20, "900 K": 1e+21}, "seebeck_coefficient_at_that_power_factor_microvolt_per_K": {"300 K": 174, "600 K": 187, "900 K": 206}, "gap_of_these_bands_eV": 3.79}, "ground_state": {"method": "r²SCAN", "program": "dft", "energy_above_hull_meV_per_atom": 104, "magnetic_order": "none"}, "notes_on_the_results": {"notes": ["The bands are r²SCAN's, corrected by a fit to HSE06's own levels at 48 k-points. Near the edges the fit misses a point that is left out of it by about 10 meV, on average.", "The bands have a gap of 3.79 eV, against a gap of 2.31 eV in r²SCAN with spin–orbit coupling. HSE06 places f bands only roughly, so these results would be unreliable if the narrow f bands of La lay near a band edge, which this calculation doesn't tell.", "Within 0.3 eV of their top, the valence bands have maxima at the zone-boundary point k = (0.5, 0.5, 0) (3 valleys), at a point near k = (0.2, 0.6, 0.5) (one valley, 0.14 eV lower), at a point near k = (0, 0, 1.05) (2 valleys, 0.18 eV lower), at a point near k = (0.02, 0.05, 1.37) (2 valleys, 0.28 eV lower) and further off at other points. Here k is in the reciprocal axes of the conventional cell. Valleys with a barrier of under 15 meV between them count as one.", "The highest power factor is sought among the dopings of 10¹⁷ to 10²¹ per cm³ that give the coefficient the carriers' own sign, and leave the Fermi level within 0.5 eV of the gap. At 900 K it is still rising at one of those limits."]}, "run_times": {"this_property": ["r²SCAN+SOC single point with band energies, 6 runs (22 atoms, 32 k-points): from 16 s (bands at 6 k-points) to 87 s (bands at 66 k-points) on 16 vCPUs (Intel Xeon), summing to 4.2 min.", "Gaussian-process model of a hybrid's correction to the bands, 4 runs: 1 to 2 s each on 4 vCPUs (AMD EPYC), summing to 5 s.", "HSE06+SOC single point with band energies, 7 runs (22 atoms, 3×3×3 k-mesh, bands at 6 k-points, light settings): 2.8 to 3.1 min each on 32 vCPUs (Intel Xeon), summing to 21 min.", "BoltzTraP2, band interpolation and Boltzmann transport (22 atoms, 14 bands, 136 irreducible k-points): 3 s on 4 vCPUs (AMD EPYC).", "BoltzTraP2, band interpolation and search for valleys (22 atoms, 14 bands, 136 irreducible k-points): 3 s on 4 vCPUs (AMD EPYC).", "Together these used 12 vCPU-hours."]}}